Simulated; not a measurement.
{"formula": "HfNbCAs", "space_group": "P6_3mc", "property": "orbital make-up of the electronic states", "method": {"name": "r²SCAN, with Löwdin's projections of the states", "program": "our DFT code", "known_error": "In our tests on 61 crystals, our DFT code and VASP agreed within 0.05 eV on a centre and 1 point on a share nine times in ten, but another choice of orbitals often changes a share by 10 to 60% of itself, and typically moves a centre by 0.1 eV, or by 0.3 for an early metal's d and 0.7 for a metal's p."}, "notes": ["Our DFT code projects the states on free atoms' orbitals, made orthogonal by Löwdin's method, and our own script averages over energy, so counts and shares are approximate.", "A shell's centre is the mean energy of the middle 80% of its filled states, over all its element's atoms, and its marks are the means around their 10% and 90% points. Its count includes its share of the bonds, so a formally empty shell has one too.", "Energies are from the Fermi level, and states are counted down to −17 eV. A shell may have gaps between its marks, so its centre is a mean and needn't be a level. Weight in a distant band can pull a mark far out, and the centre too.", "Densities of states are of both spins, and are converged to about 5%, except beside narrow peaks and in dips. Those at the Fermi level are averaged over about 0.1 eV, so beside a steep edge they take in its tail.", "The rest of the states lies in shells that aren't named, such as most elements' outer s, or in no orbital, as between the atoms. Most metals' empty p shells aren't projected on, so their neighbours' counts and shares take in part of that weight.", "These states are calculated without spin–orbit coupling, which would split Hf 5d."], "structure": {"cell": {"a": 3.372, "c": 12.177}, "sites": [["Hf", "2b", "1/3", "2/3", 0], ["Nb", "2b", "1/3", "2/3", 0.3054], ["C", "2a", 0, 0, 0.4019], ["As", "2b", "1/3", "2/3", 0.6586]], "relaxed_in": "r²SCAN", "starting_structure": "a calculated one from the Open Quantum Materials Database"}, "values": {"filled_shells": {"Hf 5d": {"electrons_per_atom": 3.0, "centre_eV": null, "lower_mark_eV": null, "upper_mark_eV": -0.8}, "Nb 4d": {"electrons_per_atom": 4.1, "centre_eV": -3.29, "lower_mark_eV": null, "upper_mark_eV": -0.7}, "C 2p": {"electrons_per_atom": 3.3, "centre_eV": -3.97, "lower_mark_eV": -5.7, "upper_mark_eV": -2.5}, "As 4s": {"electrons_per_atom": 1.5, "centre_eV": -11.54, "lower_mark_eV": -12.8, "upper_mark_eV": -8.6}, "As 4p": {"electrons_per_atom": 3.6, "centre_eV": -3.57, "lower_mark_eV": -5.9, "upper_mark_eV": -1.2}}, "states_at_the_fermi_level_per_eV_per_atom": 0.16, "mean_states_per_eV_per_atom_in_ranges_from_the_fermi_level": {"−1.5 to 0 eV": 0.4, "−0.3 to 0 eV": 0.18, "0 to 0.3 eV": 0.16, "0 to 1.5 eV": 0.31}, "shares_at_the_fermi_level_percent": {"Nb 4d": 55, "Hf 5d": 28, "As 4p": 8, "C 2p": 5, "As 4s": 1, "the rest": 2}, "states_at_the_fermi_level_per_eV_per_atom_of_its_element": {"Hf 5d": 0.18, "Nb 4d": 0.36, "C 2p": 0.034, "As 4s": 0.008, "As 4p": 0.049}}, "ground_state": {"method": "r²SCAN", "program": "our DFT code", "energy_above_hull_meV_per_atom": 0, "magnetic_order": "none"}, "notes_on_the_results": {"notes": ["Part of Hf 5d lies far down, among the s bands, which pull its lower mark down to −9.9 eV, and can pull its centre too, which comes out at −3.68 eV, so neither is given as a value.", "Part of Nb 4d lies far down, among the s bands, which pull its lower mark down to −8.4 eV, so that isn't given as a value.", "Within 1.5 eV of the Fermi level the density of states, per eV and atom and averaged over about 0.1 eV, is highest (0.71) at −0.75 eV. It stays above half of that from −1.28 to −0.48 eV. Within 1.5 eV of the Fermi level it is lowest (0.15) at +0.05 eV."]}, "run_times": {"this_property": ["Our DFT code, r²SCAN single point with density of states (8 atoms, 432 k-points, 2,904-point k-mesh for the density of states): 65 s on 4 vCPUs (AMD EPYC)."]}}